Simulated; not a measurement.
{"formula": "FeNiAl2", "space_group": "P4/mmm", "property": "surface energy and work function", "of": {"face": "(0 0 1)", "termination": "half a plane of Al, with FeNi at 1.45 Å beneath it as cut"}, "method": {"name": "r²SCAN on a slab", "program": "dft", "known_error": "In our r²SCAN tests on four faces of Fe and Ni, work functions were 0.25 to 1.0 eV too low, and Fe's mean surface energy matched measurement; other magnets' are untested."}, "notes": ["The slab was started in the crystal's magnetic order, and no other was tried at the face.", "The surface stress is rough: in our test on one face of a metal, it went from 0.8 to 1.9 N/m with the mesh and the thickness.", "The moments are sizes, for each element's outermost atoms, however deep those lie. Each is within a sphere whose radius is about 0.4 of its atom's shortest bond, so a change in that bond at the face changes the value by that alone.", "The cut leaves half of one plane on each side, and a face that ends in a whole plane can have very different values.", "The slab is bare and stoichiometric. A learned potential (PET-OMat) chose its cut and starting positions, from which r²SCAN relaxed it. A reconstruction may have been missed, and no other thickness was tried.", "The remaining notes are on the crystal's structure and ground state.", "r²SCAN puts the magnetic metals Cr, Fe and Co too low in energy beside many of their compounds, so one that has been made can seem unstable, most of all where that element is among its competing phases.", "r²SCAN can give a metal moments that are too large, or that the real one lacks, and can choose the wrong order."], "values": {"surface_energy_J_per_m2": 2.51, "work_function_eV": 4.11, "tensile_surface_stress_averaged_over_directions_N_per_m": 2.8, "outer_atoms_move_out_from_slab_middle_A": {"Al": -0.12}, "moment_within_spheres_of_topmost_atoms_μB": {"Fe": 2.76}, "their_moment_within_spheres_in_the_crystal_μB": {"Fe": 1.75}}, "structure": {"cell": {"a": 4.057, "c": 2.89}, "sites": [["Fe", "1a", 0, 0, 0], ["Ni", "1c", 0.5, 0.5, 0], ["Al", "2e", 0, 0.5, 0.5]], "relaxed_in": "r²SCAN", "starting_structure": "a calculated one from the Open Quantum Materials Database", "slab": {"atoms": 32, "thickness_A": 11.6, "surface_cell": {"a": 5.74, "b": 5.74, "gamma": 90.0}}}, "ground_state": {"method": "r²SCAN", "program": "dft", "energy_above_hull_meV_per_atom": 14, "magnetic_order": "antiferromagnetic"}, "notes_on_the_results": {"notes": ["The cut breaks 24.3 Al–Al (2.87 to 2.89 Å), 24.3 Fe–Al (2.49 Å), 24.3 Ni–Al (2.49 Å), 6.1 Fe–Fe (2.89 Å) and 6.1 Ni–Ni (2.89 Å) bonds per nm², for the two new faces together.", "Another cut of this face gives 2.53 J/m², as the mean of its two sides."]}, "run_times": {"this_property": ["The learned potential PET-OMat, first guess at the structure, which DFT may not use (8 atoms): 7 s on 4 vCPUs (Intel Xeon).", "The learned potential PET-OMat, screening and relaxations of candidate slabs, 4 runs (at most 96 atoms): from 16 s (1 face) to 98 s (13 faces) on 16 vCPUs (AMD EPYC), summing to 3.0 min.", "r²SCAN relaxation in a fixed cell, 5 runs (spin-polarised, cell with vacuum): from 46 s (32 atoms, 49 k-points, 5 steps) to 2.6 min (24 atoms, 64 k-points, 9 steps) on 16 vCPUs, summing to 6.9 min.", "r²SCAN single point, 8 runs (spin-polarised): from 19 s (8 atoms, 2,300 k-points) to 2.9 min (32 atoms, 100 k-points, cell with vacuum) on 16 vCPUs, summing to 12 min.", "Together these used 5.7 vCPU-hours.", "These runs were for 5 cuts of its faces together."]}}